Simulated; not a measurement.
{"formula": "CuZnP2O7", "space_group": "P-1", "property": "magnetic ground state among collinear orders", "method": {"name": "r²SCAN+U (U = 3 eV on Cu)", "program": "dft", "known_error": "It can choose the wrong order, or give one to a crystal that really has none, and on three antiferromagnets of divalent Cu in our tests, r²SCAN with a U made the strongest coupling 1.3 to 1.9 times the measured one. Its competing phases and elements may have used any of our builds. Put on one zero, their energies agreed within 0.13 meV per atom in nine of ten, but about one magnetic run in fifty ended in another state."}, "notes": ["The moments are spins alone, and a site's is that within a sphere whose radius is about 0.4 of its atom's shortest bond.", "A label such as O1 counts that element's sites, in the structure's order.", "In our tests on ten oxides and oxychlorides of divalent Cu, the gap in r²SCAN with a U missed measured ones by 0.4 eV on average, and was from 1.0 too narrow to 0.4 too wide."], "caution": "Some of these results are doubtful; see the notes after them.", "values": {"magnetic_order": "antiferromagnetic", "kind_of_order_is_decided_in_this_method": true, "net_moment_μB_per_formula_unit": 0.0, "site_moments_μB": {"Cu": [0.75, -0.75], "O1": [0.04, -0.04], "O3": [0.04, -0.04], "O5": [0.05, -0.05]}, "list_of_orders": [{"order": "the ground state's order (spins opposed in all of the Cu–Cu pairs at 3.91 Å, none at 4.86 Å, all at 5.08 Å and none at 5.23 Å)", "energy_meV_per_magnetic_atom": -6.0}, {"order": "spins opposed in none of the Cu–Cu pairs at 3.91 Å, none at 4.86 Å, all at 5.08 Å and none at 5.23 Å", "energy_meV_per_magnetic_atom": -6.0}, {"order": "spins opposed in all of the Cu–Cu pairs at 3.91 Å, none at 4.86 Å, all at 5.08 Å and all at 5.23 Å", "energy_meV_per_magnetic_atom": -6.0}, {"order": "spins opposed in none of the Cu–Cu pairs at 3.91 Å, none at 4.86 Å, all at 5.08 Å and all at 5.23 Å", "energy_meV_per_magnetic_atom": -5.9}, {"order": "parallel spins", "energy_meV_per_magnetic_atom": 0}]}, "structure": {"cell": {"a": 5.374, "b": 6.318, "c": 7.446, "alpha": 98.54, "beta": 88.33, "gamma": 108.12}, "sites": [["Cu", "2i", 0.2246, 0.1593, 0.3199], ["Zn", "2i", 0.1749, 0.6574, 0.8531], ["P", "2i", 0.2724, 0.197, 0.8812], ["P", "2i", 0.3184, 0.6895, 0.4094], ["O", "2i", 0.1028, 0.9518, 0.8225], ["O", "2i", 0.1041, 0.3507, 0.9265], ["O", "2i", 0.1447, 0.4519, 0.3334], ["O", "2i", 0.1949, 0.8686, 0.392], ["O", "2i", 0.4128, 0.6967, 0.6036], ["O", "2i", 0.417, 0.2723, 0.7013], ["O", "2i", 0.4635, 0.2146, 0.0307]], "relaxed_in": "r²SCAN+U (U = 3 eV on Cu)", "starting_structure": "a calculated one from the Materials Project"}, "ground_state": {"method": "r²SCAN+U", "program": "dft", "energy_above_hull_meV_per_atom": 0}, "notes_on_the_results": {"notes": ["By their coarse meshes of k-points, the list's energies can be several meV off.", "The crystal's relaxation moved far from the starting structure.", "Spins are opposed in all of the Cu–Cu pairs at 3.91 Å and in none at 4.86 Å. The spins form (0 1 −1) layers 1.6 to 3.4 Å apart, two up and two down.", "This is the lowest state found from 17 collinear starts. The list's distances and energies, per Cu, are from rougher runs with fewer k-points, on the structure relaxed from parallel spins. With the full k-points, and relaxed only where that promised a gain, this state lies 6.0 meV per Cu below parallel spins. Relaxing this order promised next to no gain, so its structure is the one to which the parallel start relaxed. The list leaves out further states, from −3.3 up.", "The electrons with a U may settle in several states, and this is the lowest that a search found in this cell."]}}